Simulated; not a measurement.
{"formula": "La3FeC3", "space_group": "Cmcm", "property": "plasma frequency and Fermi velocity", "method": {"name": "r²SCAN", "program": "The DFT code and BoltzTraP2 26.3.1", "known_error": "In our tests on 28 metals, its plasma frequencies missed the measured ones by 13% in the median and were mostly too high, most of all in the magnets Fe and FeSn, at 1.7 and 2.6 times the measured."}, "notes": ["BoltzTraP2 interpolated the bands from 846 irreducible k-points. The sums over the Fermi surface are at 300 K, without spin–orbit coupling, averaged over magnetic domains. The plasma frequency is Drude's, unscreened. All electrons are taken to have one mean free path λ, which isn't calculated. Correlations that make electrons heavier are left out.", "These are the figures of the magnetic order that is given, and can change much with that order.", "The remaining notes are on the crystal's structure and ground state.", "r²SCAN puts the magnetic metals Cr, Fe and Co too low in energy beside many of their compounds, so one that has been made can seem unstable, most of all where that element is among its competing phases.", "r²SCAN can give a metal moments that are too large, or that the real one lacks, and can choose the wrong order."], "values": {"plasma_frequency_eV": 1.66, "rms_fermi_velocity_1e5_m_per_s": 2.55, "resistivity_times_mean_free_path_1e-16_ohm_m2": 50.7, "lowest_plasma_frequency_eV": 1.36, "highest_plasma_frequency_eV": 2.07, "resistivity_times_mean_free_path_along_best_axis_1e-16_ohm_m2": 34.8, "resistivity_times_mean_free_path_along_worst_axis_1e-16_ohm_m2": 74.8}, "structure": {"cell": {"a": 8.769, "b": 10.728, "c": 5.537}, "sites": [["La", "4c", 0, 0.1113, 0.25], ["La", "8g", 0.205, 0.3783, 0.25], ["Fe", "4c", 0, 0.7041, 0.25], ["C", "4c", 0, 0.8741, 0.25], ["C", "8g", 0.1892, 0.637, 0.25]], "relaxed_in": "r²SCAN", "starting_structure": "a guess, made by putting other elements into a known structure and scaling its cell"}, "ground_state": {"method": "r²SCAN", "program": "dft", "energy_above_hull_meV_per_atom": 109, "magnetic_order": "antiferromagnetic"}, "notes_on_the_results": {"notes": ["The plasma frequency is 2.07 eV along c, 1.46 along a and 1.36 along b, with a root mean square of 1.66. On their own k-mesh, these sums have 0.30 states per eV and atom at the Fermi level.", "The resistivity times λ is 34.8 × 10⁻¹⁶ Ω m² along c, 58.4 along a and 74.8 along b, with a harmonic mean of 50.7."]}, "run_times": {"this_property": ["r²SCAN single point with band energies, 9 runs (28 atoms, 180 k-points, spin-polarised): from 78 s (bands at 52 k-points) to 3.3 min (bands at 320 k-points) on 16 vCPUs (AMD EPYC), summing to 22 min.", "BoltzTraP2, band interpolation and Boltzmann transport, 4 runs (28 atoms): from 3 s (18 bands, 52 irreducible k-points) to 5 s (20 bands, 846 irreducible k-points) on 4 vCPUs (AMD EPYC), summing to 15 s.", "Together these used 5.8 vCPU-hours."]}}